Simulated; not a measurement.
{"series": "Loss of H from M(NtBu)H3 as a radical, in the gas", "what_changes": "the central atom, M", "about": "These values are gathered from the members' own records, and the series may have further members that aren't given here. A pair of members is compared in the methods that have both. The methods disagree on it if two put it in opposite orders, each by more than any stated margin, and it's otherwise too close to tell if one is within that margin. Signs are counted likewise. A percentage is null where the mean size is within the margin. Agreement between methods doesn't show that they're right.", "quantities": [{"quantity": "the reaction's enthalpy at 298 K, in kJ/mol", "methods_and_checks": ["Single points, in Gaussian bases, on PBE0-D3(BJ) structures, with shared vibrational and spin–orbit terms. CCSD(T) is in a triple-zeta basis, with MP2's correction to quadruple zeta. A member may never have been made. The check that follows covers only the members that are marked as within it. On 30 measured transition metals' bond enthalpies (nearly all to F, Cl or methyl, and none of them to Zr or Hf), ωB97M-V is off by a mean of 18 kJ/mol (4.8%), and passes the marks that were set beforehand."], "members": [{"member": "V(NtBu)H3", "ωB97M-V": 219.7, "PBE0-D3(BJ)": 212.5, "r²SCAN-D4": 238.7, "ωB97M(2)": 253.2, "CCSD(T)": 239.4}, {"member": "Nb(NtBu)H3", "ωB97M-V": 298.3, "PBE0-D3(BJ)": 287.4, "r²SCAN-D4": 293.1, "ωB97M(2)": 301.5, "CCSD(T)": 303.4}, {"member": "Ta(NtBu)H3", "ωB97M-V": 336.2, "PBE0-D3(BJ)": 324.0, "r²SCAN-D4": 327.1, "ωB97M(2)": 338.0, "CCSD(T)": 338.0}], "agreement": {"margin": 4.0, "all methods": {"on_each_member's_sign": {"agree": 3, "disagree": 0}, "on_each_pair's_order": {"agree": 3, "disagree": 0}}, "PBE0-D3(BJ) against ωB97M-V": {"on_each_member's_sign": {"agree": 3, "disagree": 0}, "on_each_pair's_order": {"agree": 3, "disagree": 0}, "mean_difference": -10.1, "mean_absolute_difference_as_percent_of_the_mean_size": 3.5, "mean_absolute_difference_in_changes_between_members_as_percent_of_their_mean_size": 4.3}, "r²SCAN-D4 against ωB97M-V": {"on_each_member's_sign": {"agree": 3, "disagree": 0}, "on_each_pair's_order": {"agree": 3, "disagree": 0}, "mean_difference": 1.57, "mean_absolute_difference_as_percent_of_the_mean_size": 3.9, "mean_absolute_difference_in_changes_between_members_as_percent_of_their_mean_size": 24.1}, "ωB97M(2) against ωB97M-V": {"on_each_member's_sign": {"agree": 3, "disagree": 0}, "on_each_pair's_order": {"agree": 3, "disagree": 0}, "mean_difference": 12.8, "mean_absolute_difference_as_percent_of_the_mean_size": 4.5, "mean_absolute_difference_in_changes_between_members_as_percent_of_their_mean_size": 27.2}, "CCSD(T) against ωB97M-V": {"on_each_member's_sign": {"agree": 3, "disagree": 0}, "on_each_pair's_order": {"agree": 3, "disagree": 0}, "mean_difference": 8.87, "mean_absolute_difference_as_percent_of_the_mean_size": 3.1, "mean_absolute_difference_in_changes_between_members_as_percent_of_their_mean_size": 15.4}}}, {"quantity": "the length of the bond that breaks, in Å", "methods_and_checks": ["Relaxed in PBE0-D3(BJ), in the DFT code. On 33 measured gas-phase bond lengths, PBE0-D3(BJ) is off by a mean of 0.009 Å (0.5%), and passes the marks that were set beforehand."], "members": [{"member": "V(NtBu)H3", "PBE0-D3(BJ)": 1.64}, {"member": "Nb(NtBu)H3", "PBE0-D3(BJ)": 1.78}, {"member": "Ta(NtBu)H3", "PBE0-D3(BJ)": 1.781}]}]}